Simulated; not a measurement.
{"material": "Tl on AlN(0001)", "family": "contacts to nitride semiconductors", "design": {"semiconductor": "AlN", "face": "(0001)", "contact": "Tl"}, "name": "Tl on AlN(0001)", "semiconductor": "AlN", "semiconductor_face": "(0001)", "contact": "Tl", "contact_structure": "hcp", "contact_space_group": "P6_3/mmc", "spin": "none, so any magnetic order is left out", "terminating_element": null, "segregated_element": null, "method": "Periodic cells of alternating semiconductor and contact, each with two interfaces and its own orientation of the contact, which takes the strain. The learned potential PET-MAD chose each cell's endings and arrangement. Our DFT code then relaxed all but the semiconductor's middle in r²SCAN (PAW, 480 eV). A barrier joins r²SCAN's Fermi level to the bulk's HSE06 band edges through the electrostatic potential in that middle, with spin–orbit coupling in the valence edge. It is the named face's, and the interface energy is the mean of that face's and the opposite one's. The interface energy is against the bulk semiconductor and the strained contact, whose strain energy is the learned potential's, at the chemical potentials given, which are in the middle of any range that is left free, and against the pure element for any added atoms. That with no reservoir has each cell at the potentials that favour it least, of those that the two crystals allow. A relaxation has settled once its forces are under 0.12 eV/Å and the next step promises under 0.03 eV, or once they are under 0.35 eV/Å and two steps have gained under 0.03 eV.", "check_against_measurements": {"summary": "This method failed its comparison with measurements on such contacts. Against published electron barriers of 13 contacts on GaN and AlN, it was 1.16 eV off (root mean square), though studies of n-type and p-type layers differ by more than that among themselves. Within one study, the difference between two contacts was 1.00 eV off, which is worse than the 0.42 eV of predicting none. AlGaN₂, BN, most compounds and interface energies are unchecked. That comparison came before the search was made to favour stoichiometric faces, and a rerun of most of its cases was still worse than predicting none. The calculated gaps of GaN and AlN are 3.15 and 5.61 eV, against a measured 3.43 (Liu et al., MRS Proceedings) and 6.02 (Physical Review B 82, 075208, 2010). So these values are this method's, and aren't known to be a real contact's.", "properties": {}}, "notes": ["on this polar face the barrier is rough, as the potential's slope in the semiconductor's middle is followed in a straight line to the face", "every interface is clean and at 0 K; the search lets the outer 3 to 4 Å of each crystal mix, which for a reactive metal can take up most or all of the contact, as that may be only 11 Å thick", "the search is short and can miss the lowest arrangement, and the barriers have no image lowering or band bending", "the k-mesh is shifted to leave out the zone's centre, so states at a band's very edge aren't sampled; a negative barrier means that the Fermi level lies in the band, and its size is rough", "VASP supplied the band edges' small steps from the k-mesh to the true extrema, and the spin–orbit shift", "in choosing the cells, any more or less N than a stoichiometric face has was priced at whichever end of the semiconductor's range of chemical potentials favours it least", "the search could add or remove outer atoms, so the element that meets the contact needn't be the one that usually ends this face"], "electron_barrier_eV": 1.54, "hole_barrier_eV": 4.07, "hse06_band_gap_eV": 5.61, "interface_energy_J_per_m2": 2.17, "interface_energy_with_no_reservoir_J_per_m2": 2.17, "values_are": "means over the cells", "cells_without_a_result": 0, "barrier_standard_error_eV": 0.19, "barrier_standard_error_is": "from the 0.27 eV by which such a contact's cells usually scatter", "chemical_potentials_against_the_elements_eV": {"Al": -1.63, "N": -1.63, "Tl": 0.0}, "cells": [{"contact_face": "(0001)", "contact_strains_percent": [1.5, 1.5], "area_angstrom2": 33.4, "formula": "Al36N36Tl16", "electron_barrier_eV": 1.53, "hole_barrier_eV": 4.08, "interface_energy_J_per_m2": 2.17, "rough_electron_barrier_at_the_opposite_face_eV": 4.09, "k_mesh": [6, 6, 1], "largest_force_eV_per_angstrom": 0.023, "relaxation_settled": true, "thickest_mixed_layer_angstrom": 0.0, "contact_atoms": 16, "contact_atoms_over_3.6_angstrom_from_the_semiconductors": 9, "structure_from_the_learned_potential": {"lattice_angstrom": [[6.212, 0.0, 0.0], [-3.106, 5.38, 0.0], [-3.312, 1.731, 36.815]], "species": ["Tl", "Tl", "Tl", "Tl", "Tl", "Tl", "Tl", "N", "N", "N", "N", "Al", "Al", "Al", "Al", "N", "N", "N", "N", "Al", "Al", "Al", "Al", "N", "N", "N", "N", "Al", "Al", "Al", "Al", "N", "N", "N", "N", "Al", "Al", "Al", "Al", "N", "N", "N", "N", "Al", "Al", "Al", "Al", "N", "N", "N", "N", "Al", "Al", "Al", "Al", "N", "N", "N", "N", "Al", "Al", "Al", "Al", "N", "N", "N", "N", "Al", "Al", "Al", "Al", "N", "N", "N", "N", "Al", "Al", "Al", "Al", "Tl", "Tl", "Tl", "Tl", "Tl", "Tl", "Tl", "Tl", "Tl"], "cartesian_positions_angstrom": [[-1.407, 2.866, -15.806], [1.682, 4.644, -15.577], [1.696, 1.056, -15.599], [3.108, -0.007, -12.571], [1.551, 2.688, -12.572], [0.011, -0.005, -12.57], [-1.554, 2.679, -12.567], [1.551, 2.687, -10.216], [-1.556, 2.686, -10.217], [-0.002, -0.004, -10.216], [3.104, -0.004, -10.215], [3.104, 1.789, -9.66], [-1.554, 4.479, -9.66], [-0.002, 1.79, -9.66], [1.551, 4.48, -9.659], [-1.553, 4.481, -7.753], [0.0, 1.792, -7.753], [3.106, 1.792, -7.753], [1.553, 4.482, -7.752], [1.553, 2.689, -7.174], [-1.553, 2.689, -7.174], [6.212, -0.001, -7.174], [3.106, -0.001, -7.174], [0.0, -0.001, -5.269], [-1.553, 2.689, -5.269], [3.106, -0.001, -5.269], [1.553, 2.689, -5.269], [1.553, 4.482, -4.684], [3.106, 1.792, -4.684], [-1.553, 4.482, -4.684], [-0.0, 1.792, -4.684], [1.553, 4.483, -2.781], [3.106, 1.793, -2.781], [-1.553, 4.483, -2.781], [0.0, 1.793, -2.781], [0.0, 0.0, -2.193], [-1.553, 2.69, -2.193], [3.106, 0.0, -2.193], [1.553, 2.69, -2.193], [0.0, 0.0, -0.294], [-1.553, 2.69, -0.294], [3.106, 0.0, -0.294], [1.553, 2.69, -0.294], [1.553, 4.483, 0.294], [3.106, 1.793, 0.294], [-1.553, 4.483, 0.294], [0.0, 1.793, 0.294], [1.553, 4.483, 2.193], [3.106, 1.793, 2.193], [-1.553, 4.483, 2.193], [0.0, 1.793, 2.193], [0.0, 0.0, 2.781], [-1.553, 2.69, 2.781], [3.106, 0.0, 2.781], [1.553, 2.69, 2.781], [0.001, -0.001, 4.698], [-1.553, 2.69, 4.699], [3.106, 0.002, 4.698], [1.552, 2.689, 4.698], [1.553, 4.483, 5.254], [3.105, 1.795, 5.256], [-1.551, 4.484, 5.256], [-0.0, 1.792, 5.256], [1.555, 4.484, 7.177], [3.104, 1.799, 7.184], [-1.547, 4.485, 7.184], [-0.001, 1.789, 7.184], [-1.552, 2.692, 7.721], [3.114, 0.005, 7.723], [1.547, 2.694, 7.724], [3.107, 5.374, 7.726], [3.123, 0.018, 9.656], [-1.553, 2.693, 9.658], [1.531, 2.692, 9.658], [3.114, 5.359, 9.66], [-0.011, 1.778, 10.2], [-1.535, 4.484, 10.2], [3.098, 1.809, 10.198], [1.554, 4.482, 10.257], [2.607, 2.857, 12.894], [-0.465, 4.584, 12.908], [-0.566, 0.992, 12.923], [1.56, 4.594, 15.507], [1.564, 1.02, 15.522], [-1.552, 2.815, 15.568], [2.582, 2.8, 18.297], [-0.556, 4.627, 18.292], [-0.508, 1.048, 18.274]]}, "structure_relaxed_in_r2scan": {"lattice_angstrom": [[6.212, 0.0, 0.0], [-3.106, 5.38, 0.0], [-3.241, 1.79, 36.597]], "species": ["Tl", "Tl", "Tl", "Tl", "Tl", "Tl", "Tl", "N", "N", "N", "N", "Al", "Al", "Al", "Al", "N", "N", "N", "N", "Al", "Al", "Al", "Al", "N", "N", "N", "N", "Al", "Al", "Al", "Al", "N", "N", "N", "N", "Al", "Al", "Al", "Al", "N", "N", "N", "N", "Al", "Al", "Al", "Al", "N", "N", "N", "N", "Al", "Al", "Al", "Al", "N", "N", "N", "N", "Al", "Al", "Al", "Al", "N", "N", "N", "N", "Al", "Al", "Al", "Al", "N", "N", "N", "N", "Al", "Al", "Al", "Al", "Tl", "Tl", "Tl", "Tl", "Tl", "Tl", "Tl", "Tl", "Tl"], "cartesian_positions_angstrom": [[-1.405, 2.909, -15.826], [1.724, 4.659, -15.629], [1.682, 1.098, -15.645], [3.116, 0.01, -12.573], [1.545, 2.689, -12.571], [0.012, -0.007, -12.57], [-1.553, 2.687, -12.545], [1.555, 2.689, -10.198], [-1.552, 2.689, -10.194], [0.001, -0.001, -10.199], [3.106, -0.002, -10.199], [3.106, 1.791, -9.656], [-1.552, 4.484, -9.656], [0.003, 1.792, -9.657], [1.554, 4.482, -9.658], [-1.553, 4.482, -7.741], [0.001, 1.792, -7.741], [3.106, 1.792, -7.741], [1.554, 4.482, -7.742], [1.554, 2.689, -7.174], [-1.552, 2.689, -7.174], [6.212, -0.001, -7.174], [3.107, -0.001, -7.174], [0.0, -0.0, -5.263], [-1.553, 2.689, -5.263], [3.106, -0.0, -5.263], [1.553, 2.689, -5.263], [1.553, 4.483, -4.69], [3.106, 1.793, -4.69], [-1.553, 4.483, -4.69], [0.0, 1.793, -4.69], [1.553, 4.483, -2.781], [3.106, 1.793, -2.781], [-1.553, 4.483, -2.781], [0.0, 1.793, -2.781], [0.0, 0.0, -2.193], [-1.553, 2.69, -2.193], [3.106, 0.0, -2.193], [1.553, 2.69, -2.193], [0.0, 0.0, -0.294], [-1.553, 2.69, -0.294], [3.106, 0.0, -0.294], [1.553, 2.69, -0.294], [1.553, 4.483, 0.294], [3.106, 1.793, 0.294], [-1.553, 4.483, 0.294], [0.0, 1.793, 0.294], [1.553, 4.483, 2.193], [3.106, 1.793, 2.193], [-1.553, 4.483, 2.193], [0.0, 1.793, 2.193], [0.0, 0.0, 2.781], [-1.553, 2.69, 2.781], [3.106, 0.0, 2.781], [1.553, 2.69, 2.781], [-0.001, -0.002, 4.692], [-1.554, 2.689, 4.692], [3.105, 0.0, 4.692], [1.55, 2.688, 4.692], [1.551, 4.481, 5.265], [3.104, 1.794, 5.265], [-1.553, 4.482, 5.265], [-0.002, 1.791, 5.266], [1.55, 4.479, 7.176], [3.102, 1.796, 7.177], [-1.55, 4.482, 7.177], [-0.006, 1.787, 7.179], [-1.556, 2.69, 7.75], [3.108, 0.004, 7.75], [1.545, 2.687, 7.752], [3.104, 5.37, 7.75], [3.114, 0.013, 9.665], [-1.556, 2.692, 9.667], [1.533, 2.683, 9.669], [3.108, 5.359, 9.666], [-0.016, 1.778, 10.247], [-1.542, 4.481, 10.263], [3.103, 1.805, 10.27], [1.549, 4.476, 10.288], [2.646, 2.881, 12.887], [-0.445, 4.645, 12.896], [-0.524, 1.0, 12.904], [1.568, 4.601, 15.405], [1.548, 1.04, 15.396], [-1.532, 2.802, 15.449], [2.597, 2.814, 18.106], [-0.545, 4.632, 18.096], [-0.49, 1.056, 18.1]]}}, {"contact_face": "(0001)", "contact_strains_percent": [-0.4, -0.4], "area_angstrom2": 75.2, "formula": "Al81N81Tl35", "electron_barrier_eV": 1.55, "hole_barrier_eV": 4.06, "interface_energy_J_per_m2": 2.17, "rough_electron_barrier_at_the_opposite_face_eV": 4.11, "k_mesh": [4, 4, 1], "largest_force_eV_per_angstrom": 0.031, "relaxation_settled": true, "thickest_mixed_layer_angstrom": 0.0, "contact_atoms": 35, "contact_atoms_over_3.6_angstrom_from_the_semiconductors": 21, "structure_from_the_learned_potential": {"lattice_angstrom": [[9.318, 0.0, 0.0], [-4.659, 8.069, 0.0], [3.844, -3.874, 36.781]], "species": ["Tl", "Tl", "Tl", "Tl", "Tl", "Tl", "Tl", "Tl", "Tl", "Tl", "Tl", "Tl", "Tl", "Tl", "N", "N", "N", "N", "N", "N", "N", "N", "N", "Al", "Al", "Al", "Al", "Al", "Al", "Al", "Al", "Al", "N", "N", "N", "N", "N", "N", "N", "N", "N", "Al", "Al", "Al", "Al", "Al", "Al", "Al", "Al", "Al", "N", "N", "N", "N", "N", "N", "N", "N", "N", "Al", "Al", "Al", "Al", "Al", "Al", "Al", "Al", "Al", "N", "N", "N", "N", "N", "N", "N", "N", "N", "Al", "Al", "Al", "Al", "Al", "Al", "Al", "Al", "Al", "N", "N", "N", "N", "N", "N", "N", "N", "N", "Al", "Al", "Al", "Al", "Al", "Al", "Al", "Al", "Al", "N", "N", "N", "N", "N", "N", "N", "N", "N", "Al", "Al", "Al", "Al", "Al", "Al", "Al", "Al", "Al", "N", "N", "N", "N", "N", "N", "N", "N", "N", "Al", "Al", "Al", "Al", "Al", "Al", "Al", "Al", "Al", "N", "N", "N", "N", "N", "N", "N", "N", "N", "Al", "Al", "Al", "Al", "Al", "Al", "Al", "Al", "Al", "N", "N", "N", "N", "N", "N", "N", "N", "N", "Al", "Al", "Al", "Al", "Al", "Al", "Al", "Al", "Al", "Tl", "Tl", "Tl", "Tl", "Tl", "Tl", "Tl", "Tl", "Tl", "Tl", "Tl", "Tl", "Tl", "Tl", "Tl", "Tl", "Tl", "Tl", "Tl", "Tl", "Tl"], "cartesian_positions_angstrom": [[1.468, 1.125, -15.6], [4.796, 2.334, -15.625], [7.441, 0.057, -15.511], [2.078, 4.58, -15.494], [5.435, 5.772, -15.347], [-1.202, 3.46, -15.442], [-0.521, 6.919, -15.428], [-0.104, 0.398, -12.549], [3.552, 5.2, -12.523], [1.217, 7.674, -12.516], [3.1, 1.713, -12.512], [6.273, 3.102, -12.292], [-1.968, 6.355, -12.27], [0.322, 3.802, -12.268], [-0.002, 5.35, -10.241], [-1.569, 8.058, -10.24], [7.741, 2.695, -10.235], [4.678, 2.68, -10.234], [1.545, 2.705, -10.237], [-3.081, 5.391, -10.232], [9.304, 0.013, -10.226], [3.129, 5.376, -10.222], [1.54, 8.042, -10.221], [3.106, 7.168, -9.673], [-0.021, 7.151, -9.671], [-0.011, 1.807, -9.673], [4.684, 4.474, -9.67], [3.105, 1.794, -9.665], [1.576, 4.492, -9.651], [-3.129, 7.189, -9.649], [6.209, 1.759, -9.647], [-1.553, 4.475, -9.639], [3.106, 7.171, -7.762], [-0.004, 1.798, -7.76], [-0.007, 7.164, -7.76], [4.669, 4.481, -7.759], [3.105, 1.793, -7.759], [1.561, 4.488, -7.749], [-3.114, 7.177, -7.748], [6.212, 1.78, -7.746], [-1.553, 4.48, -7.739], [1.551, 2.691, -7.179], [4.661, 2.688, -7.178], [3.104, -0.001, -7.178], [1.549, 8.057, -7.175], [3.116, 5.38, -7.175], [9.311, 0.006, -7.174], [7.762, 2.686, -7.17], [-3.104, 5.382, -7.171], [0.002, 5.376, -7.17], [-0.003, 0.001, -5.271], [-1.554, 2.687, -5.268], [-3.106, 5.38, -5.269], [3.106, -0.001, -5.273], [1.553, 2.689, -5.274], [0.001, 5.378, -5.269], [6.21, -0.005, -5.271], [4.658, 2.688, -5.273], [3.109, 5.379, -5.272], [3.105, 7.171, -4.684], [6.21, 1.79, -4.686], [4.66, 4.481, -4.684], [-3.107, 7.174, -4.686], [-0.0, 1.793, -4.684], [-1.553, 4.482, -4.685], [-0.002, 7.171, -4.684], [3.105, 1.792, -4.686], [1.555, 4.482, -4.686], [3.106, 7.173, -2.781], [6.212, 1.793, -2.781], [4.659, 4.483, -2.781], [-3.106, 7.173, -2.781], [0.0, 1.793, -2.781], [-1.553, 4.483, -2.781], [0.0, 7.173, -2.781], [3.106, 1.793, -2.781], [1.553, 4.483, -2.781], [0.0, 0.0, -2.193], [-1.553, 2.69, -2.193], [-3.106, 5.38, -2.193], [3.106, 0.0, -2.193], [1.553, 2.69, -2.193], [0.0, 5.38, -2.193], [6.212, 0.0, -2.193], [4.659, 2.69, -2.193], [3.106, 5.38, -2.193], [0.0, 0.0, -0.294], [-1.553, 2.69, -0.294], [-3.106, 5.38, -0.294], [3.106, 0.0, -0.294], [1.553, 2.69, -0.294], [0.0, 5.38, -0.294], [6.212, 0.0, -0.294], [4.659, 2.69, -0.294], [3.106, 5.38, -0.294], [3.106, 7.173, 0.294], [6.212, 1.793, 0.294], [4.659, 4.483, 0.294], [-3.106, 7.173, 0.294], [0.0, 1.793, 0.294], [-1.553, 4.483, 0.294], [0.0, 7.173, 0.294], [3.106, 1.793, 0.294], [1.553, 4.483, 0.294], [3.106, 7.173, 2.193], [6.212, 1.793, 2.193], [4.659, 4.483, 2.193], [-3.106, 7.173, 2.193], [0.0, 1.793, 2.193], [-1.553, 4.483, 2.193], [0.0, 7.173, 2.193], [3.106, 1.793, 2.193], [1.553, 4.483, 2.193], [0.0, 0.0, 2.781], [-1.553, 2.69, 2.781], [-3.106, 5.38, 2.781], [3.106, 0.0, 2.781], [1.553, 2.69, 2.781], [0.0, 5.38, 2.781], [6.212, 0.0, 2.781], [4.659, 2.69, 2.781], [3.106, 5.38, 2.781], [-0.002, -0.0, 4.698], [-1.552, 2.691, 4.698], [-3.106, 5.38, 4.699], [3.105, -0.002, 4.697], [1.554, 2.689, 4.698], [0.001, 5.379, 4.697], [6.212, 0.002, 4.697], [4.659, 2.69, 4.7], [3.106, 5.379, 4.699], [3.104, 7.173, 5.255], [6.214, 1.795, 5.256], [4.659, 4.483, 5.256], [-3.108, 7.174, 5.256], [0.0, 1.793, 5.254], [-1.552, 4.485, 5.255], [0.0, 7.173, 5.253], [3.107, 1.791, 5.255], [1.553, 4.481, 5.256], [0.001, 1.794, 7.179], [0.001, 7.173, 7.176], [3.112, 1.788, 7.183], [-1.55, 4.49, 7.183], [3.1, 7.172, 7.183], [1.555, 4.477, 7.185], [6.218, 1.798, 7.185], [-3.111, 7.175, 7.186], [4.659, 4.484, 7.187], [-1.545, 2.698, 7.722], [1.557, 2.681, 7.722], [9.308, 0.003, 7.722], [3.103, 5.381, 7.723], [-3.105, 5.382, 7.722], [4.661, 2.688, 7.722], [0.006, 5.385, 7.726], [6.206, 0.003, 7.725], [-1.551, 8.064, 7.725], [1.567, 2.664, 9.66], [-1.535, 2.716, 9.659], [9.287, 0.003, 9.66], [6.198, 0.016, 9.658], [0.019, 5.385, 9.66], [-1.558, 8.049, 9.659], [3.1, 5.376, 9.664], [6.21, 5.387, 9.664], [4.666, 2.687, 9.663], [4.657, 4.483, 10.188], [6.226, 1.804, 10.199], [-3.122, 7.179, 10.202], [1.554, 4.467, 10.206], [-1.542, 4.51, 10.217], [3.122, 1.77, 10.215], [3.076, 7.17, 10.222], [-0.0, 1.795, 10.239], [0.001, 7.173, 10.254], [1.917, 6.769, 12.904], [-3.99, 7.974, 12.894], [1.244, 3.339, 12.898], [3.994, 0.978, 12.903], [-1.35, 5.664, 12.912], [7.316, 2.106, 12.903], [4.635, 4.468, 13.017], [-0.026, 1.806, 15.568], [3.98, 6.434, 15.592], [3.283, 2.943, 15.596], [6.65, 4.093, 15.625], [-2.0, 7.545, 15.603], [5.945, 0.672, 15.622], [0.664, 5.28, 15.62], [-1.36, 5.706, 18.395], [1.984, 6.862, 18.359], [3.98, 1.082, 18.41], [1.314, 3.373, 18.422], [-3.987, 8.019, 18.403], [7.328, 2.23, 18.496], [4.625, 4.519, 18.38]]}, "structure_relaxed_in_r2scan": {"lattice_angstrom": [[9.318, 0.0, 0.0], [-4.659, 8.069, 0.0], [3.619, -3.353, 36.421]], "species": ["Tl", "Tl", "Tl", "Tl", "Tl", "Tl", "Tl", "Tl", "Tl", "Tl", "Tl", "Tl", "Tl", "Tl", "N", "N", "N", "N", "N", "N", "N", "N", "N", "Al", "Al", "Al", "Al", "Al", "Al", "Al", "Al", "Al", "N", "N", "N", "N", "N", "N", "N", "N", "N", "Al", "Al", "Al", "Al", "Al", "Al", "Al", "Al", "Al", "N", "N", "N", "N", "N", "N", "N", "N", "N", "Al", "Al", "Al", "Al", "Al", "Al", "Al", "Al", "Al", "N", "N", "N", "N", "N", "N", "N", "N", "N", "Al", "Al", "Al", "Al", "Al", "Al", "Al", "Al", "Al", "N", "N", "N", "N", "N", "N", "N", "N", "N", "Al", "Al", "Al", "Al", "Al", "Al", "Al", "Al", "Al", "N", "N", "N", "N", "N", "N", "N", "N", "N", "Al", "Al", "Al", "Al", "Al", "Al", "Al", "Al", "Al", "N", "N", "N", "N", "N", "N", "N", "N", "N", "Al", "Al", "Al", "Al", "Al", "Al", "Al", "Al", "Al", "N", "N", "N", "N", "N", "N", "N", "N", "N", "Al", "Al", "Al", "Al", "Al", "Al", "Al", "Al", "Al", "N", "N", "N", "N", "N", "N", "N", "N", "N", "Al", "Al", "Al", "Al", "Al", "Al", "Al", "Al", "Al", "Tl", "Tl", "Tl", "Tl", "Tl", "Tl", "Tl", "Tl", "Tl", "Tl", "Tl", "Tl", "Tl", "Tl", "Tl", "Tl", "Tl", "Tl", "Tl", "Tl", "Tl"], "cartesian_positions_angstrom": [[1.523, 0.898, -15.508], [4.924, 2.075, -15.37], [7.532, -0.209, -15.345], [2.126, 4.322, -15.276], [5.518, 5.522, -15.106], [-1.118, 3.225, -15.302], [-0.465, 6.672, -15.221], [-0.036, 0.327, -12.549], [3.421, 5.305, -12.523], [1.251, 7.89, -12.529], [3.03, 1.754, -12.544], [6.184, 3.212, -12.267], [-1.939, 6.419, -12.239], [0.271, 3.807, -12.259], [-0.005, 5.36, -10.221], [-1.567, 8.07, -10.226], [7.739, 2.714, -10.22], [4.679, 2.7, -10.22], [1.542, 2.714, -10.229], [-3.078, 5.406, -10.211], [9.302, 0.023, -10.205], [3.126, 5.387, -10.202], [1.538, 8.06, -10.202], [3.102, 7.182, -9.671], [-0.016, 7.162, -9.67], [-0.016, 1.819, -9.672], [4.682, 4.493, -9.666], [3.107, 1.807, -9.664], [1.57, 4.5, -9.646], [-3.128, 7.201, -9.636], [6.212, 1.78, -9.64], [-1.553, 4.487, -9.623], [3.104, 7.179, -7.749], [-0.005, 1.805, -7.748], [-0.007, 7.173, -7.748], [4.665, 4.491, -7.746], [3.105, 1.802, -7.751], [1.561, 4.495, -7.736], [-3.117, 7.186, -7.73], [6.211, 1.788, -7.732], [-1.554, 4.489, -7.718], [1.55, 2.697, -7.18], [4.66, 2.697, -7.179], [3.104, 0.007, -7.178], [1.547, 8.066, -7.174], [3.114, 5.388, -7.174], [9.308, 0.014, -7.172], [7.762, 2.694, -7.169], [-3.107, 5.39, -7.167], [0.002, 5.384, -7.169], [-0.004, 0.006, -5.261], [-1.554, 2.692, -5.258], [-3.108, 5.386, -5.258], [3.106, 0.005, -5.265], [1.552, 2.694, -5.266], [0.001, 5.383, -5.259], [6.21, 0.0, -5.262], [4.657, 2.694, -5.265], [3.108, 5.384, -5.262], [3.104, 7.176, -4.689], [6.21, 1.794, -4.692], [4.659, 4.486, -4.689], [-3.108, 7.179, -4.691], [-0.001, 1.798, -4.689], [-1.554, 4.486, -4.691], [-0.002, 7.175, -4.689], [3.105, 1.797, -4.692], [1.554, 4.486, -4.691], [3.106, 7.173, -2.781], [6.212, 1.793, -2.781], [4.659, 4.483, -2.781], [-3.106, 7.173, -2.781], [0.0, 1.793, -2.781], [-1.553, 4.483, -2.781], [0.0, 7.173, -2.781], [3.106, 1.793, -2.781], [1.553, 4.483, -2.781], [0.0, 0.0, -2.193], [-1.553, 2.69, -2.193], [-3.106, 5.38, -2.193], [3.106, 0.0, -2.193], [1.553, 2.69, -2.193], [0.0, 5.38, -2.193], [6.212, 0.0, -2.193], [4.659, 2.69, -2.193], [3.106, 5.38, -2.193], [0.0, 0.0, -0.294], [-1.553, 2.69, -0.294], [-3.106, 5.38, -0.294], [3.106, 0.0, -0.294], [1.553, 2.69, -0.294], [0.0, 5.38, -0.294], [6.212, 0.0, -0.294], [4.659, 2.69, -0.294], [3.106, 5.38, -0.294], [3.106, 7.173, 0.294], [6.212, 1.793, 0.294], [4.659, 4.483, 0.294], [-3.106, 7.173, 0.294], [0.0, 1.793, 0.294], [-1.553, 4.483, 0.294], [0.0, 7.173, 0.294], [3.106, 1.793, 0.294], [1.553, 4.483, 0.294], [3.106, 7.173, 2.193], [6.212, 1.793, 2.193], [4.659, 4.483, 2.193], [-3.106, 7.173, 2.193], [0.0, 1.793, 2.193], [-1.553, 4.483, 2.193], [0.0, 7.173, 2.193], [3.106, 1.793, 2.193], [1.553, 4.483, 2.193], [0.0, 0.0, 2.781], [-1.553, 2.69, 2.781], [-3.106, 5.38, 2.781], [3.106, 0.0, 2.781], [1.553, 2.69, 2.781], [0.0, 5.38, 2.781], [6.212, 0.0, 2.781], [4.659, 2.69, 2.781], [3.106, 5.38, 2.781], [-0.001, 0.001, 4.691], [-1.551, 2.692, 4.691], [-3.105, 5.381, 4.691], [3.106, -0.002, 4.69], [1.556, 2.688, 4.691], [0.003, 5.379, 4.69], [6.213, 0.002, 4.69], [4.661, 2.69, 4.691], [3.108, 5.38, 4.691], [3.104, 7.173, 5.264], [6.215, 1.795, 5.265], [4.66, 4.483, 5.264], [-3.108, 7.174, 5.263], [0.001, 1.795, 5.262], [-1.55, 4.486, 5.264], [0.002, 7.173, 5.262], [3.11, 1.791, 5.263], [1.556, 4.482, 5.263], [0.002, 1.798, 7.173], [0.004, 7.172, 7.17], [3.115, 1.786, 7.174], [-1.548, 4.493, 7.175], [3.1, 7.172, 7.175], [1.56, 4.478, 7.173], [6.219, 1.797, 7.177], [-3.113, 7.176, 7.174], [4.661, 4.482, 7.175], [-1.547, 2.701, 7.746], [1.562, 2.683, 7.742], [9.308, 0.005, 7.745], [3.108, 5.38, 7.75], [-3.105, 5.384, 7.745], [4.664, 2.689, 7.748], [0.013, 5.383, 7.751], [6.208, 0.004, 7.754], [-1.551, 8.059, 7.745], [1.576, 2.669, 9.656], [-1.542, 2.72, 9.663], [9.29, 0.013, 9.66], [6.199, 0.015, 9.668], [0.03, 5.381, 9.661], [-1.558, 8.041, 9.655], [3.112, 5.379, 9.665], [6.208, 5.388, 9.661], [4.666, 2.689, 9.669], [4.662, 4.486, 10.244], [6.226, 1.803, 10.258], [-3.123, 7.182, 10.25], [1.569, 4.47, 10.272], [-1.537, 4.521, 10.255], [3.128, 1.761, 10.246], [3.08, 7.174, 10.27], [0.004, 1.809, 10.263], [0.003, 7.167, 10.31], [1.924, 6.613, 12.869], [-4.085, 7.771, 12.885], [1.217, 3.22, 12.863], [3.954, 0.842, 12.861], [-1.394, 5.533, 12.91], [7.317, 1.987, 12.902], [4.618, 4.283, 13.014], [-0.11, 1.684, 15.502], [3.959, 6.361, 15.532], [3.17, 2.833, 15.487], [6.596, 3.923, 15.566], [-2.082, 7.407, 15.481], [5.849, 0.49, 15.478], [0.643, 5.192, 15.493], [-1.444, 5.825, 18.185], [1.969, 6.96, 18.213], [3.968, 1.248, 18.248], [1.245, 3.459, 18.276], [-4.009, 8.205, 18.317], [7.258, 2.331, 18.495], [4.557, 4.641, 18.333]]}}], "run_times": ["structure search with the learned potential PET-MAD, 2 runs (88 to 197 atoms): 431 to 649 s each on 16 vCPUs (AMD EPYC, Intel Xeon).", "r²SCAN relaxation in our DFT code, 2 runs (88 to 197 atoms): 153 to 221 s each on 16 vCPUs (AMD EPYC).", "r²SCAN single point in our DFT code (88 atoms): 113 s on 16 vCPUs (AMD EPYC).", "r²SCAN single point in our DFT code (197 atoms): 212 s on 16 vCPUs (AMD EPYC)."]}